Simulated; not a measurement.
{"formula": "CoRuRh2Ir4", "space_group": "P2/m", "property": "orbital make-up of the electronic states", "method": {"name": "r²SCAN, with Löwdin's projections of the states", "program": "our DFT code", "known_error": "In our tests on 61 crystals, our DFT code and VASP agreed within 0.05 eV on a centre and 1 point on a share nine times in ten, but another choice of orbitals often changes a share by 10 to 60% of itself, and typically moves a centre by 0.1 eV, or by 0.3 for an early metal's d and 0.7 for a metal's p."}, "notes": ["Our DFT code projects the states on free atoms' orbitals, made orthogonal by Löwdin's method, and our own script averages over energy, so counts and shares are approximate.", "A shell's centre is the mean energy of the middle 80% of its filled states, over all its element's atoms, and its marks are the means around their 10% and 90% points. Its count includes its share of the bonds, so a formally empty shell has one too.", "Energies are from the Fermi level, and states are counted down to −12 eV. A shell may have gaps between its marks, so its centre is a mean and needn't be a level. Weight in a distant band can pull a mark far out, and the centre too.", "Densities of states are of both spins, and are converged to about 5%, except beside narrow peaks and in dips. Those at the Fermi level are averaged over about 0.1 eV, so beside a steep edge they take in its tail.", "The rest of the states lies in shells that aren't named, such as most elements' outer s, or in no orbital, as between the atoms. Most metals' empty p shells aren't projected on, so their neighbours' counts and shares take in part of that weight.", "These states are calculated without spin–orbit coupling, which would split Ir 5d.", "The remaining notes are on the crystal's structure and ground state.", "r²SCAN puts the magnetic metals Cr, Fe and Co too low in energy beside many of their compounds, so one that has been made can seem unstable, most of all where that element is among its competing phases.", "r²SCAN can give a metal moments that are too large, or that the real one lacks, and can choose the wrong order."], "structure": {"cell": {"a": 4.643, "b": 2.687, "c": 8.892, "beta": 100.09}, "sites": [["Co", "1a", 0, 0, 0], ["Ru", "1e", 0.5, 0.5, 0], ["Rh", "1f", 0, 0.5, 0.5], ["Rh", "1g", 0.5, 0, 0.5], ["Ir", "2m", 0.251, 0, 0.7553], ["Ir", "2n", 0.2466, 0.5, 0.2442]], "relaxed_in": "r²SCAN", "starting_structure": "a calculated one from the Alexandria database"}, "values": {"filled_shells": {"Co 3d": {"electrons_per_atom": 7.6, "centre_eV": -2.73, "lower_mark_eV": -5.0, "upper_mark_eV": -0.7}, "Ru 4d": {"electrons_per_atom": 7.2, "centre_eV": -3.16, "lower_mark_eV": -6.1, "upper_mark_eV": -0.6}, "Rh 4d": {"electrons_per_atom": 8.2, "centre_eV": -3.2, "lower_mark_eV": -6.0, "upper_mark_eV": -0.8}, "Ir 5d": {"electrons_per_atom": 7.8, "centre_eV": -3.81, "lower_mark_eV": -6.5, "upper_mark_eV": -0.9}}, "states_at_the_fermi_level_per_eV_per_atom": 1.02, "mean_states_per_eV_per_atom_in_ranges_from_the_fermi_level": {"−1.5 to 0 eV": 1.13, "−0.3 to 0 eV": 1.01, "0 to 0.3 eV": 1.0, "0 to 1.5 eV": 1.09}, "shares_at_the_fermi_level_percent": {"Ir 5d": 42, "Rh 4d": 26, "Ru 4d": 14, "Co 3d": 13, "the rest": 5}, "states_at_the_fermi_level_per_eV_per_atom_of_its_element": {"Co 3d": 1.05, "Ru 4d": 1.1, "Rh 4d": 1.06, "Ir 5d": 0.86}}, "ground_state": {"method": "r²SCAN", "program": "our DFT code", "energy_above_hull_meV_per_atom": 45, "magnetic_order": "antiferromagnetic"}, "notes_on_the_results": {"notes": ["Within 1.5 eV of the Fermi level the density of states, per eV and atom and averaged over about 0.1 eV, is highest (1.31) at −1.30 eV. Within 1.5 eV of the Fermi level it is lowest (0.64) at the upper end of that range."]}, "run_times": {"this_property": ["Our DFT code, r²SCAN single point with density of states (16 atoms, 208 k-points, 1,536-point k-mesh for the density of states, spin-polarised): 3.7 min on 16 vCPUs (AMD EPYC)."]}}